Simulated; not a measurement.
{"formula": "ScWN3", "space_group": "R3c", "property": "point defect", "of": {"defect": "Sc on W's site"}, "method": {"name": "HSE06 supercell at one k-point, with the atoms held where r²SCAN left them after a search in PBEsol, and corrected for its size", "program": "VASP 6.6.1, with our DFT code for the band gap and the permittivities, and pydefect 0.10.1 for the correction"}, "notes": ["Charges from +3 to −3 were calculated, in a supercell of 80 atoms whose images lie 10.6 Å apart. There, at one mean-value k-point, away from Γ, VASP relaxed 23 defect structures with PBEsol, and then, with r²SCAN, the best at each charge that the defect held. A relaxation stops, often at its first step in the second functional, once it is predicted to gain under 4 meV more in the first or 8 meV in the second, and that gain is counted. One that runs out of steps may have up to 50 meV left. The size correction (after Kumagai and Oba) uses a static permittivity of 23 to 90 by axis.", "Where Sc has a partly filled d or f shell, its levels are less sure, since its structures and spins come from semilocal functionals, and a hybrid too can misplace such a shell.", "This Sc has no valence electron left to give once the defect's charge is −3, so at +3 the further holes are on the host's atoms. Only the nearest neighbours are listed, so longer bonds may be left out.", "The remaining notes are on the crystal's structure and ground state.", "The gap in r²SCAN is typically 20 to 30% too narrow, by our tests.", "With spin–orbit coupling a gap in r²SCAN is usually too narrow, so it needn't be nearer the real one than the gap without."], "caution": "Some of these results are doubtful; see the notes after them.", "structure": {"cell": {"a": 5.318, "c": 14.16}, "sites": [["Sc", "6a", 0, 0, 0], ["W", "6a", 0, 0, 0.2207], ["N", "18b", 0.0545, 0.3402, 0.2782]], "relaxed_in": "r²SCAN", "starting_structure": "a calculated one from the Alexandria database"}, "values": {"host_band_gap_eV": 2.44, "stable_charges": [3, -3], "transition_levels": [{"charges": "+3/-3", "above_valence_band_eV": 1.32, "below_conduction_band_eV": 1.12}]}, "ground_state": {"method": "r²SCAN", "program": "our DFT code", "energy_above_hull_meV_per_atom": 49, "magnetic_order": "none"}, "notes_on_the_results": {"notes": ["VASP then ran HSE06 on seven of the defect's structures and on the perfect cell, with the atoms held. Those are the states that were stable in r²SCAN or might become so, with any other spin that lay lowest in PBEsol but that neither of the two could hold, and the hybrid hasn't tested any other charge. The valence-band top is the perfect cell's highest level, moved by r²SCAN's step from its k-point to the true top, and the gap of 2.4 eV is HSE06's by our DFT code. These values leave out spin–orbit coupling, which narrows the ground state's gap by 0.11 eV.", "As the Fermi level rises through the gap, the defect's charge goes from +3 to −3. (+3/−3) lies 1.32 eV above the valence-band top and 1.12 eV below the conduction-band bottom. It takes more than one electron at once (negative U), and there the charge +2 lies 0.28 eV higher, +1 lies 1.03 eV higher, 0 lies 1.40 eV higher, −1 lies 1.82 eV higher and −2 lies 0.74 eV higher.", "Counting from the valence-band top, the study from r²SCAN's energies, in the same gap, has (+3/−3) at 1.21 eV.", "At a charge of −3, it has 6 N at 2.09 to 2.29 Å, where W had 6 N at 1.87 to 2.24 Å. At a charge of +3, it has 6 N at 2.09 to 2.42 Å, where W had 6 N at 1.87 to 2.24 Å, and one N atom has moved 1.7 Å towards the defect's site, and two N have formed a bond of 1.31 Å.", "At a charge of +3, HSE06 leaves a force of 1.8 eV/Å, net of any in the perfect cell, on an atom, so that state might gain up to some tenths of an eV by relaxing.", "HSE06 often makes so wide a gap too narrow, by a few tenths of an eV or, in the widest, by over 2 eV, so levels may lie further from one edge or both than is given, and one just inside the true gap may be missed."], "on_the_method": {"known_error": "This sort of defect wasn't checked systematically, but donors' levels deeper than 0.1 eV were 0.3 eV from measured ones on average, and anion vacancies' 0.5 eV."}}, "run_times": {"this_property": ["Our DFT code, r²SCAN single point (10 atoms, 108 k-points): 9 s on 4 vCPUs (AMD EPYC).", "Our DFT code, HSE06 single point with band energies (10 atoms, 108 k-points, bands at 4 k-points): 41 s on 16 vCPUs (AMD EPYC).", "Our DFT code, r²SCAN single point with band energies (10 atoms, 196 k-points, bands at 4 k-points): 10 s on 4 vCPUs (AMD EPYC).", "Our DFT code, r²SCAN DFPT Γ-point phonons, permittivity and Born charges with their ground state (10 atoms, 5×5×5 k-mesh, further k-points of its own for the field's response): 23 s on 16 vCPUs (AMD EPYC).", "pydefect, finite-size charge corrections, 35 runs: 2 to 5 s each on 4 vCPUs, summing to 85 s.", "Its runs, timed or not, include those on the perfect crystal, and the semilocal search for the defect's structures."]}}